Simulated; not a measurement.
{"formula": "Pd3Au2Al2", "space_group": "C2/m", "property": "orbital make-up of the electronic states", "method": {"name": "r²SCAN, with Löwdin's projections of the states", "program": "our DFT code", "known_error": "In our tests on 61 crystals, our DFT code and VASP agreed within 0.05 eV on a centre and 1 point on a share nine times in ten, but another choice of orbitals often changes a share by 10 to 60% of itself, and typically moves a centre by 0.1 eV, or by 0.3 for an early metal's d and 0.7 for a metal's p."}, "notes": ["Our DFT code projects the states on free atoms' orbitals, made orthogonal by Löwdin's method, and our own script averages over energy, so counts and shares are approximate.", "A shell's centre is the mean energy of the middle 80% of its filled states, over all its element's atoms, and its marks are the means around their 10% and 90% points. Its count includes its share of the bonds, so a formally empty shell has one too.", "Energies are from the Fermi level, and states are counted down to −12 eV, or −17 for Al 3p. A shell may have gaps between its marks, so its centre is a mean and needn't be a level. Weight in a distant band can pull a mark far out, and the centre too.", "Densities of states are of both spins, and are converged to about 5%, except beside narrow peaks and in dips. Those at the Fermi level are averaged over about 0.1 eV, so beside a steep edge they take in its tail.", "The rest of the states lies in shells that aren't named, such as most elements' outer s, or in no orbital, as between the atoms. Most metals' empty p shells aren't projected on, so their neighbours' counts and shares take in part of that weight.", "These states are calculated without spin–orbit coupling, which would split Au 5d."], "structure": {"cell": {"a": 8.822, "b": 3.854, "c": 6.603, "beta": 104.42}, "sites": [["Pd", "2a", 0, 0, 0], ["Pd", "4i", 0.1317, 0, 0.4308], ["Au", "4i", 0.3866, 0, 0.2376], ["Al", "4i", 0.3191, 0, 0.8028]], "relaxed_in": "r²SCAN", "starting_structure": "a calculated one from the Alexandria database"}, "values": {"filled_shells": {"Pd 4d": {"electrons_per_atom": 9.4, "centre_eV": -3.06, "lower_mark_eV": -5.5, "upper_mark_eV": -1.4}, "Au 5d": {"electrons_per_atom": 9.6, "centre_eV": -5.09, "lower_mark_eV": -6.4, "upper_mark_eV": -2.8}, "Al 3p": {"electrons_per_atom": 2.2, "centre_eV": -4.15, "lower_mark_eV": -7.2, "upper_mark_eV": -0.6}}, "states_at_the_fermi_level_per_eV_per_atom": 0.3, "mean_states_per_eV_per_atom_in_ranges_from_the_fermi_level": {"−1.5 to 0 eV": 0.52, "−0.3 to 0 eV": 0.33, "0 to 0.3 eV": 0.29, "0 to 1.5 eV": 0.26}, "shares_at_the_fermi_level_percent": {"Pd 4d": 32, "Al 3p": 30, "Au 5d": 7, "the rest": 31}, "states_at_the_fermi_level_per_eV_per_atom_of_its_element": {"Pd 4d": 0.23, "Au 5d": 0.075, "Al 3p": 0.32}}, "ground_state": {"method": "r²SCAN", "program": "our DFT code", "energy_above_hull_meV_per_atom": 77, "magnetic_order": "none"}, "notes_on_the_results": {"notes": ["Within 1.5 eV of the Fermi level the density of states, per eV and atom and averaged over about 0.1 eV, is highest (0.94) at −1.45 eV. Within 1.5 eV of the Fermi level it is lowest (0.24) at +0.75 eV."]}, "run_times": {"this_property": ["Our DFT code, r²SCAN single point with density of states (7 atoms, 600 k-points, 3,971-point k-mesh for the density of states): 33 s on 16 vCPUs (AMD EPYC)."]}}